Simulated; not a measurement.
{"property": "core-level binding energies and their shifts (XPS)", "surface": "bare Si₀.₅Ge₀.₅(100), with buckled dimers (p(2×2))", "species": "InMe3 (trimethylindium), after a reaction on the surface. It is split into CH3In (bonded to the surface's Ge and Si), CH3 (bonded to the surface's Ge) and CH3 (bonded to the surface's Si). Within the adsorbate 2 In–C bonds opened.", "structure_from": "r²SCAN+rVV10 in our DFT code relaxed it, after a search with a learned potential. That search was for the whole adsorbate and met this product on the way, so other products may lie lower, and the barrier to it wasn't calculated. In that functional it lies at -4.24 eV from the clean slab and the free adsorbate.", "series": ["Core levels of the products of the adsorption of the compounds MMe3 on bare Si₀.₅Ge₀.₅(100), with buckled dimers (p(2×2)), changing the central atom M", "Core levels of the products of the adsorption of InMe3 on the bare (100) faces of group IV, changing the crystal", "Core levels of the products of the adsorption of InMe3 on Si₀.₅Ge₀.₅(100), changing how the surface is ended"], "slab": "The slab was cut from the bulk crystal, with 7 atomic layers and an H-capped back. The lowest 2 layers and their H are held. Here its cell has 28 Si, 28 Ge, 25 H, In and 3 C in all, on 1.22 nm², which makes 0.82 of the added species per nm². The alloy is one random arrangement, with each layer half Ge and every dimer Si–Ge, whereas Ge gathers at a real face.", "definition": "A binding energy is the energy that takes one electron out of that atom's core shell, with the other electrons relaxed and the nuclei held, as in the main line of an X-ray photoelectron spectrum (XPS). It counts from the clean face's vacuum level, with the substrate's own lines held where they are on the clean face, as spectra are aligned in practice. A measured spectrum counts from the sample's Fermi level, and so lies several eV lower, so it's the distances between the lines here, the substrate's included, that compare with one. A shift is this line less the other, so that a positive one is a higher binding energy. Its initial-state part is the change in the depth of the shell's Kohn–Sham level without a hole, and its final-state part is the rest, which is negative where the hole is better screened. Satellites, multiplets and vibrations are left out.", "method": "Plane-wave PAW DFT in VASP 6.6.1, in r²SCAN, HSE06 and PBEsol, all on that one structure, with a cutoff of 450 eV, real-space projectors, Gaussian smearing of 0.05 eV, a shifted 2×2 mesh, and the Coulomb kernel cut off across the vacuum. The PAW files are Si_GW, Ge_d, H, In_d and C. Each energy is the difference of two self-consistent total energies, with and without the hole (ΔSCF). The hole is spherical and has no spin, and the rest of the core is frozen. The runs have no spin. The electron leaves the slab. Our own classical correction turns the thin slab, with a hole in every cell, into a thick solid with one hole. It treats the hole as a charge in a layered dielectric (after Komsa and Pasquarello, Phys. Rev. Lett. 110, 095505, 2013), whose permittivity is the slab's own answer to a field in r²SCAN. With a hole the bands' fillings are held, with few or no empty bands, so VASP's warnings of too few bands and of their order are expected. The energy is minimised until a step gains under 3 meV, or for at most 16 steps (twice, if those still gain over 30), in PBEsol from the ground state's orbitals, and then in each other functional from the last one's. That aims at the state which grows out of the ground state, though where the hole pulls an empty level down, electrons can drift into it. Ge's 3d shell is in the valence, so a hole in its 3p shell stands in for one in 3d. HSE06 took one point of that mesh, plus r²SCAN's change from there to the whole mesh. Charges are Bader's, from critic2, and count the hole's own. They're only a rough guide to a shift, since a hole makes its atom's basin swell, and the border between two atoms of one element moves easily. So a species' gain of Bader electrons overstates what the hole draws from the slab, most of all where its atom is bonded to the surface. A bond here is a distance within about 0.4 Å of the sum of two covalent radii.", "scale": "The calculation gives only differences, so each functional is made to match one measured line of each element, which no shift depends on: In 3d5/2 at 443.9 eV from the Fermi level in indium (as given by the X-Ray Data Booklet), with HSE06 made to match r²SCAN on InMe3 gas instead; C 1s at 290.84 eV in CH4 gas (as given by Wang and Chong, 2025); Si 2p3/2 at 107.1 eV in SiH4 gas (our estimate from the 107.3 eV that Ozaki et al., 2016 give for Si 2p, which we take for the doublet's centre); Ge 3d5/2 at 36.85 eV in GeH4 gas (our estimate from the unresolved doublet's 36.9 eV in Perry and Jolly, 1973, on a later calibration). ", "known_errors": "Our lab check was on bare and ended faces of Si, Ge, diamond and SiC, small organic molecules on Si and Ge, and bare III–V faces. r²SCAN missed 31 measured shifts between two lines of one element in one sample by 0.12 eV on average, or 25% of their mean size (HSE06 by 0.12 eV and PBEsol by 0.14 eV), and by 0.6 at most, and had the right sign in 24 of the 25 of 0.2 eV or more. It missed 6 distances between lines of unlike elements by 0.17 eV on average, or 0.06% (HSE06 by 0.16 eV and PBEsol by 0.24 eV), and by 0.3 at most. In a change of those from one species or surface to another it missed by 0.23 eV, or 25% of the changes' mean size. That met our own marks. It had no case like this one, with such a species on this sort of substrate, so these values' errors may be larger. The scale of In is set in a metallic crystal, and carries over to other materials less well. On such scales r²SCAN's binding energies of gases were off from measurements by -0.1 to +0.1 eV for Sn, -1.2 to -0.3 eV for Ti, -1.1 to -0.3 eV for Cr, +0.3 to +0.4 eV for Fe and +0.2 to +0.9 eV for Co (at most 0.3%), and no other element was tested. A distance between such a line and another element's has that error too, and shifts between like compounds should be surer. On the molecules by which we chose the PAW files, r²SCAN's shifts differed on average from those of all-electron PySCF, whose whole core relaxes, by 0.04 eV for In (2%; 3 molecules; 0.08 eV in the final-state part alone), 0.05 eV for C (1%; 10 molecules; 0.03 eV in the final-state part alone), 0.18 eV for Si (7%; 6 molecules; 0.11 eV in the final-state part alone) and 0.04 eV for Ge (1%; 5 molecules; 0.10 eV in the final-state part alone). In tests on a few insulators and semiconductors, a line moved by 0.03 eV on average and 0.16 at most with the holes twice as far apart, at the same coverage (21 holes, in PBEsol); by 0.03 eV on average and 0.10 at most with a thicker slab (9 holes, in PBEsol); by 0.01 eV on average and 0.08 at most with a finer k-mesh (15 holes, in PBEsol); by 0.03 eV on average and 0.13 at most with a cutoff of 600 eV and exact projectors (9 holes, in r²SCAN). Between our thin slabs of one compound, the distance of the substrate's own lines from each other varies by up to about 0.4 eV (0.7 in SrTiO₃). No shift of a surface species from a free molecule was checked against measurements, and such a one also has the error of the face's vacuum level. The lines are for this coverage, and include the field of the species in the other cells. In three PBEsol tests outside metals, a quarter of the coverage moved a line by 0.14 to 0.37 eV, or 14 to 27% of the species' change to the vacuum level. A line also depends on its structure: bonds 0.02 Å shorter moved one molecule's Hf 4f by 0.22 eV.", "substrate": {"about": "Its own lines are of a hole on one atom near the clean slab's middle, which is only 4 Å under its outermost atoms, moved by their initial-state shifts to the mean of that element's atoms there.", "binding_energy_eV": {"Si 2p3/2": {"r²SCAN": 104.21, "HSE06": 104.23, "PBEsol": 104.29}, "Ge 3d5/2": {"r²SCAN": 33.92, "HSE06": 33.94, "PBEsol": 33.93}}, "standard_deviation_of_those_atoms'_levels_in_r²SCAN_eV": {"Si": 0.13, "Ge": 0.08}, "electronic_permittivity_in_the_slab's_middle_in_r²SCAN": 13.7, "change_of_the_vacuum_level_from_the_clean_face's_in_r²SCAN_eV": -0.72}, "lines": [{"line": "In 3d5/2", "atom": "In1", "which_is": "In in CH3In, bonded to C, and to Si and Ge of the surface", "atoms_like_it_with_itself": 1, "bond_lengths_ang": {"C": [2.17], "surface Si": [2.63], "surface Ge": [2.7]}, "height_over_the_clean_face's_outermost_heavy_atom_ang": 1.2, "binding_energy_eV": {"r²SCAN": 449.33, "HSE06": 449.36, "PBEsol": 449.21}, "shifts": [{"from": "free InMe3's In bonded to 3 C", "eV": {"r²SCAN": -1.16, "HSE06": -1.13, "PBEsol": -1.3}, "initial-state_part_in_r²SCAN_eV": 1.52, "final-state_part_in_r²SCAN_eV": -2.68}], "in_r²SCAN": {"bader_charge_without_and_with_the_hole_e": [0.71, 0.78], "species'_gain_of_bader_electrons_with_the_hole": 0.74, "correction_for_the_hole's_images_already_included_eV": 2.39}}, {"line": "C 1s", "atom": "C2", "which_is": "C in CH3, bonded to 3 H, and to Si of the surface", "atoms_like_it_with_itself": 1, "bond_lengths_ang": {"H": [1.09, 1.09, 1.09], "surface Si": [1.88]}, "height_over_the_clean_face's_outermost_heavy_atom_ang": 1.3, "binding_energy_eV": {"r²SCAN": 288.89, "HSE06": 288.87, "PBEsol": 288.87}, "shifts": [{"from": "free InMe3's C bonded to 3 H and In", "eV": {"r²SCAN": -0.46, "HSE06": -0.52, "PBEsol": -0.6}, "initial-state_part_in_r²SCAN_eV": 1.1, "final-state_part_in_r²SCAN_eV": -1.56}], "in_r²SCAN": {"bader_charge_without_and_with_the_hole_e": [-0.69, -1.35], "species'_gain_of_bader_electrons_with_the_hole": 0.22, "correction_for_the_hole's_images_already_included_eV": 2.58}}, {"line": "C 1s", "atom": "C3", "which_is": "C in CH3, bonded to 3 H, and to Ge of the surface", "atoms_like_it_with_itself": 1, "bond_lengths_ang": {"H": [1.09, 1.09, 1.09], "surface Ge": [1.97]}, "height_over_the_clean_face's_outermost_heavy_atom_ang": 1.5, "binding_energy_eV": {"r²SCAN": 289.02, "HSE06": 289.02, "PBEsol": 288.99}, "shifts": [{"from": "free InMe3's C bonded to 3 H and In", "eV": {"r²SCAN": -0.33, "HSE06": -0.37, "PBEsol": -0.49}, "initial-state_part_in_r²SCAN_eV": 1.42, "final-state_part_in_r²SCAN_eV": -1.75}], "in_r²SCAN": {"bader_charge_without_and_with_the_hole_e": [-0.44, -1.2], "species'_gain_of_bader_electrons_with_the_hole": 0.41, "correction_for_the_hole's_images_already_included_eV": 2.6}}, {"line": "C 1s", "atom": "C4", "which_is": "C in CH3In, bonded to 3 H and In", "atoms_like_it_with_itself": 1, "bond_lengths_ang": {"H": [1.09, 1.09, 1.09], "In": [2.17]}, "height_over_the_clean_face's_outermost_heavy_atom_ang": 2.4, "binding_energy_eV": {"r²SCAN": 288.48, "HSE06": 288.5, "PBEsol": 288.5}, "shifts": [{"from": "free InMe3's C bonded to 3 H and In", "eV": {"r²SCAN": -0.87, "HSE06": -0.89, "PBEsol": -0.97}, "initial-state_part_in_r²SCAN_eV": 1.17, "final-state_part_in_r²SCAN_eV": -2.04}], "in_r²SCAN": {"bader_charge_without_and_with_the_hole_e": [-0.37, -1.23], "species'_gain_of_bader_electrons_with_the_hole": 0.48, "correction_for_the_hole's_images_already_included_eV": 2.71}}, {"line": "Si 2p3/2", "atom": "Si5", "which_is": "surface Si bonded to Si and 2 Ge, and to In of the species", "atoms_like_it_with_itself": 1, "bond_lengths_ang": {"Si": [2.38], "Ge": [2.44, 2.46], "species In": [2.63]}, "height_over_the_clean_face's_outermost_heavy_atom_ang": -0.4, "binding_energy_eV": {"r²SCAN": 104.09, "HSE06": 104.13, "PBEsol": 104.21}, "shifts": [{"from": "the substrate's own line", "eV": {"r²SCAN": -0.12, "HSE06": -0.1, "PBEsol": -0.08}, "initial-state_part_in_r²SCAN_eV": -0.03, "final-state_part_in_r²SCAN_eV": -0.09}], "in_r²SCAN": {"bader_charge_without_and_with_the_hole_e": [0.0, -0.88], "correction_for_the_hole's_images_already_included_eV": 2.34}}, {"line": "Ge 3d5/2", "atom": "Ge6", "which_is": "surface Ge bonded to 3 Si, and to In of the species", "atoms_like_it_with_itself": 1, "bond_lengths_ang": {"Si": [2.43, 2.45, 2.46], "species In": [2.7]}, "height_over_the_clean_face's_outermost_heavy_atom_ang": -0.3, "binding_energy_eV": {"r²SCAN": 33.63, "HSE06": 33.68, "PBEsol": 33.67}, "shifts": [{"from": "the substrate's own line", "eV": {"r²SCAN": -0.29, "HSE06": -0.26, "PBEsol": -0.25}, "initial-state_part_in_r²SCAN_eV": -0.27, "final-state_part_in_r²SCAN_eV": -0.02}], "in_r²SCAN": {"bader_charge_without_and_with_the_hole_e": [-0.4, -0.91], "correction_for_the_hole's_images_already_included_eV": 2.33}}, {"line": "Ge 3d5/2", "atom": "Ge7", "which_is": "surface Ge bonded to 2 Ge and Si, and to C of the species", "atoms_like_it_with_itself": 1, "bond_lengths_ang": {"Ge": [2.46, 2.46], "Si": [2.46], "species C": [1.97]}, "height_over_the_clean_face's_outermost_heavy_atom_ang": -0.4, "binding_energy_eV": {"r²SCAN": 34.14, "HSE06": 34.18, "PBEsol": 34.13}, "shifts": [{"from": "the substrate's own line", "eV": {"r²SCAN": 0.22, "HSE06": 0.25, "PBEsol": 0.2}, "initial-state_part_in_r²SCAN_eV": 0.11, "final-state_part_in_r²SCAN_eV": 0.11}], "in_r²SCAN": {"bader_charge_without_and_with_the_hole_e": [0.35, -0.07], "correction_for_the_hole's_images_already_included_eV": 2.34}}, {"line": "Si 2p3/2", "atom": "Si8", "which_is": "surface Si bonded to 3 Ge, and to C of the species", "atoms_like_it_with_itself": 1, "bond_lengths_ang": {"Ge": [2.39, 2.39, 2.46], "species C": [1.88]}, "height_over_the_clean_face's_outermost_heavy_atom_ang": -0.4, "binding_energy_eV": {"r²SCAN": 104.33, "HSE06": 104.35, "PBEsol": 104.39}, "shifts": [{"from": "the substrate's own line", "eV": {"r²SCAN": 0.12, "HSE06": 0.12, "PBEsol": 0.1}, "initial-state_part_in_r²SCAN_eV": -0.04, "final-state_part_in_r²SCAN_eV": 0.16}], "in_r²SCAN": {"bader_charge_without_and_with_the_hole_e": [1.05, 0.01], "correction_for_the_hole's_images_already_included_eV": 2.34}}], "agreement_of_the_functionals": {"shifts_whose_sign_they_agree_on": 6, "shifts_whose_sign_they_disagree_on": 0, "other_shifts_within_0.1_eV_of_zero_in_one_or_more": 2, "their_mean_span": "0.09 eV, or 20% of the shifts' mean size"}, "clean_face's_top_atoms'_binding_energies_in_r²SCAN_eV": ["Ge bonded to Si and 2 Ge, 0.0 Å deep: 33.40", "Si bonded to 3 Ge, 0.9 Å deep: 104.36", "Ge bonded to 2 Si and Ge, 0.0 Å deep: 33.38", "Ge bonded to 3 Si, 0.1 Å deep: 33.32", "Si bonded to Si and 2 Ge, 0.9 Å deep: 104.31", "Si bonded to 2 Si and Ge, 0.9 Å deep: 104.28", "Ge bonded to Si and 3 Ge, 1.5 Å deep: 33.81", "Si bonded to Si and 3 Ge, 1.6 Å deep: 104.17"], "structure": {"about": "In Å, with z along the outward normal. The atoms with lines are numbered, and the rest of the species and the slab's nearest atoms follow.", "cell_ang": [[11.067, 0.0, 0.0], [0.0, 11.067, 0.0], [0.0, 0.0, 23.0]], "atoms": ["In1 0.00 0.00 0.00", "C2 4.48 -1.61 0.13", "C3 1.65 -4.30 0.25", "C4 -1.03 1.50 1.18", "Si5 -0.50 -1.98 -1.66", "Ge6 2.15 0.55 -1.55", "Ge7 1.21 -3.74 -1.58", "Si8 3.98 -1.09 -1.61", "H 0.78 -4.77 0.70", "H 1.94 -3.43 0.85", "H 2.48 -5.01 0.23", "H 5.21 -2.42 0.08", "H 3.63 -1.95 0.71", "H 4.94 -0.76 0.64", "H -0.79 2.48 0.77", "H -2.11 1.34 1.15", "H -0.68 1.44 2.21", "Si 0.45 -0.32 -3.08", "Ge 3.09 -2.89 -2.92", "Ge 5.80 -0.08 -2.79", "Si 3.10 2.43 -2.75", "Ge -2.42 -3.09 -2.70", "Ge 0.29 -5.67 -2.81", "Ge 6.84 1.65 -1.30"]}, "run_times": ["the ground state of a slab in VASP, in PBEsol and then r²SCAN, with its answer to a field (85 atoms): 822 s on 16 vCPUs (AMD EPYC).", "the ground state of a slab in VASP, in PBEsol and then r²SCAN and then HSE06 (85 atoms): 1,141 s on 16 vCPUs (Intel Xeon).", "a core hole of a slab in VASP, in PBEsol and then r²SCAN, 8 runs (85 atoms): 326 to 532 s each on 16 vCPUs (AMD EPYC, Intel Xeon).", "a core hole of a slab in VASP, in PBEsol and then r²SCAN and then HSE06, 8 runs (85 atoms): 561 to 1,202 s each on 16 vCPUs (AMD EPYC, Intel Xeon)."]}